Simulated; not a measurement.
{"reaction": "PH2Et → PH3 + C2H4", "what": "β-Hydride elimination from Et in ethylphosphine, in the gas", "ligands": {"Et": "ethyl"}, "about": "Each species is calculated as one uncharged molecule in vacuum, in its lowest form found, whatever its form in a real solid, liquid or vapour. Molecules are chosen to fill series, and some have never been made.", "series": ["β-Hydride elimination from Et in MH2Et, in the gas", "β-Hydride elimination from X in PH2X, in the gas"], "method": {"program": "The DFT code, in Gaussian basis sets, with all electrons and scalar relativity (X2C).", "structures": "Shapes, conformers and spins were searched with the learned potential OrbMol-v2. The lowest few of each spin were then relaxed in PBE0-D3(BJ), which also gave the harmonic vibrations. That used x2c-TZVPPall on C and H, and the energies' basis on other atoms.", "energies": "Single points on those structures, each with a search for lower electronic states, in x2c-TZVPPall (quadruple zeta from K on) with added diffuse functions, and with no counterpoise correction. Open shells are unrestricted, and so is a singlet where that lowers it. Each species has the spin that is lowest in ωB97M-V, which is the main method. ωB97M(2) is a double hybrid.", "CCSD(T)": "On restricted Hartree–Fock orbitals, in x2c-TZVPPall, plus MP2's change on going to x2c-QZVPPall with added diffuse functions. Hf to Hg instead have cc-pwCVTZ-PP and cc-pwCVQZ-PP, with core potentials. The valence is correlated, with any shells just under it, and the rest is frozen. It isn't extrapolated to a complete basis.", "thermal_terms": "An ideal gas at 1 bar, of rigid rotors with PBE0-D3(BJ)'s unscaled harmonic vibrations. The entropy of modes under about 100 cm⁻¹ is damped by Grimme's formula. Only one conformer counts, so entropies and free energies of floppy molecules are rough. All the methods share these terms, and the spin–orbit shift.", "charges_and_bond_orders": "Intrinsic charges and spin populations come from the DFT code's own form of intrinsic atomic orbitals, and bond orders are Wiberg–Mayer indices in similar orbitals.", "spin_orbit_coupling": "Only degenerate radicals' first-order lowering is counted, from their PBE0 orbitals, or for a free atom from the DFT code's built-in PBE atom."}, "check_against_measurements": "This kind of step is unchecked, as the check had no such case. On 16 measured enthalpies of reductive elimination (of H2, CH4, SiH4 or a halogen, mostly from groups 13 and 14), ωB97M-V is off by a mean of 11 kJ/mol (3.7%), and passes the marks that were set beforehand.", "check_of_the_search": "Of 139 random reactions that were searched again, with 2.5 times the effort and other random starts, 0 of 263 species and 2 of 32 saddles came out over 4 kJ/mol lower. The largest fall in a barrier was 41 kJ/mol (13%). The reaction enthalpies moved by a mean of 0.1 kJ/mol (0.04%). That leaves out 1 whose repeat hadn't ended.", "products_less_reactants": {"enthalpy_at_298_K_kJ_per_mol": {"ωB97M-V": 101.3, "PBE0-D3(BJ)": 116.1, "r²SCAN-D4": 106.5, "ωB97M(2)": 102.7, "CCSD(T)": 96.7}, "agreement": "The 5 values agree on its sign. They span 19 kJ/mol, or 19% of ωB97M-V's.", "its_parts_kJ_per_mol": {"ωB97M-V electronic energy": 117.7, "spin–orbit shift": 0.0, "PBE0-D3(BJ) zero-point energy": -21.7, "heating to 298 K": 5.3}, "PBE0-D3(BJ)_entropy_at_298_K_J_per_mol_K": 140, "ωB97M-V_Gibbs_energy_at_1_bar_kJ_per_mol": {"298 K": 59, "500 K": 31, "700 K": 3}, "D3(BJ)_dispersion's_part_of_PBE0's_value_kJ_per_mol": 7.4}, "barrier": {"path": "One step, in the reactant's spin, in which a hydrogen moves from the ligand's β carbon to the centre, through a four-membered ring. No other mechanism was searched, and one may be faster.", "search": "It's the lowest found in 16 tries with the learned potential OrbMol-v2, refined in PBE0-D3(BJ). It was followed downhill to both sides in PBE0-D3(BJ) too.", "check_against_measurements": "This reaction counts as unchecked, as the check had too few cases like it. A check on 9 measured activation energies (of β-hydride elimination from alkyls of B, Al and Ga, and of the decay of SiH4, Si2H6 and GeH4) missed its marks, as only 5 gave a saddle in PBE0. With ωB97M-V added for such saddles, 9 of the same cases give one, and ωB97M-V is off by a mean of 10 kJ/mol (6.3%), and most on Si2H6, whose saddle lies under its products. Its changes between like molecules are 83% off, and too few are clear for a verdict.", "from_the_separate_reactants_to_the_saddle_without_tunnelling": {"enthalpy_at_298_K_kJ_per_mol": {"ωB97M-V": 301.8, "PBE0-D3(BJ)": 284.3, "r²SCAN-D4": 269.3, "ωB97M(2)": 303.1, "CCSD(T)": 291.0}, "agreement": "The 5 values agree on its sign. They span 34 kJ/mol, or 11% of ωB97M-V's.", "its_parts_kJ_per_mol": {"ωB97M-V electronic energy": 321.1, "spin–orbit shift": 0.0, "PBE0-D3(BJ) zero-point energy": -18.9, "heating to 298 K": -0.4}, "PBE0-D3(BJ)_entropy_at_298_K_J_per_mol_K": 4, "ωB97M-V_Gibbs_energy_at_1_bar_kJ_per_mol": {"298 K": 301, "500 K": 300, "700 K": 299}, "D3(BJ)_dispersion's_part_of_PBE0's_value_kJ_per_mol": -0.1}, "saddle_in_PBE0-D3(BJ)": {"imaginary_wavenumber_cm⁻¹": 1363, "breaking": [{"bond": "C–H", "length_Å": 1.397, "order": 0.42}, {"bond": "P–C", "length_Å": 2.485, "order": 0.59}], "forming": [{"bond": "P–H", "length_Å": 1.684, "order": 0.56}], "moving_hydrogen's_intrinsic_charge_e": 0.12, "centre's_intrinsic_charge_e": 0.0, "atoms_Å": "P 0.000 0.000 0.000; H 0.087 -0.645 1.308; H -1.411 0.010 0.084; C -0.762 0.598 -2.458; C -0.601 1.739 -1.671; H -0.021 0.402 -3.229; H -0.349 -0.419 -1.593; H -1.768 0.262 -2.686; H 0.318 2.307 -1.691; H -1.443 2.209 -1.180"}}, "rates": {"method": "Transition-state theory for this one path, with no tunnelling or recrossing. It's capped where the step or its reverse would outrun the collisions of hard spheres 5 Å across. It's the forward rate alone, in the high-pressure limit, so a small molecule at a reactor's pressure can be far slower, and a surface far faster. The rates aren't checked against measurements, and an error of 10 kJ/mol changes one 8-fold at 300 °C. The methods share their entropies, whose error can be tenfold too, and isn't in the spread.", "200 °C": {"log10_of_the_rate_per_s": {"ωB97M-V": -20.1, "PBE0-D3(BJ)": -18.2, "r²SCAN-D4": -16.5, "ωB97M(2)": -20.3, "CCSD(T)": -18.9}, "spread_across_methods_in_powers_of_ten": 3.7, "in_ωB97M-V": {"set_by": "the saddle", "ΔH_kJ_per_mol": 302, "log10_of_the_prefactor_of_exp(−ΔH/RT)_per_s": 13.2}}, "300 °C": {"log10_of_the_rate_per_s": {"ωB97M-V": -14.2, "PBE0-D3(BJ)": -12.6, "r²SCAN-D4": -11.2, "ωB97M(2)": -14.3, "CCSD(T)": -13.2}, "spread_across_methods_in_powers_of_ten": 3.1, "in_ωB97M-V": {"set_by": "the saddle", "ΔH_kJ_per_mol": 302, "log10_of_the_prefactor_of_exp(−ΔH/RT)_per_s": 13.4}}, "400 °C": {"log10_of_the_rate_per_s": {"ωB97M-V": -10.0, "PBE0-D3(BJ)": -8.7, "r²SCAN-D4": -7.5, "ωB97M(2)": -10.1, "CCSD(T)": -9.2}, "spread_across_methods_in_powers_of_ten": 2.6, "in_ωB97M-V": {"set_by": "the saddle", "ΔH_kJ_per_mol": 303, "log10_of_the_prefactor_of_exp(−ΔH/RT)_per_s": 13.4}}}, "species": [{"species": "PH2Et", "name": "ethylphosphine", "formula": "C2H7P", "spin": "singlet", "starts_relaxed": {"by the learned potential": 24, "by DFT, until clearly higher": 2}, "in_PBE0-D3(BJ)": {"bonds_to_the_centre": [{"ligand": "H", "count": 2, "distances_Å": {"P–H": 1.422}, "bond_order": 0.98, "relaxed_force_constant_N_per_m": 326, "ligand's_intrinsic_charge_e": -0.02}, {"ligand": "Et", "count": 1, "distances_Å": {"P–C": 1.852}, "bond_order": 1.0, "relaxed_force_constant_N_per_m": 273, "ligand's_intrinsic_charge_e": -0.13}], "angles_degrees": {"C–P–H": [97], "H–P–H": [93]}, "centre's_charge_e": {"intrinsic": 0.17, "Bader": 1.48}, "dipole_moment_D": 1.33, "highest_filled_level_eV": -7.12, "orbital_gap_eV": 6.87, "zero_point_energy_kJ_per_mol": 218.7, "entropy_at_298_K_J_per_mol_K": 289, "strongest_harmonic_infrared_bands_[cm⁻¹,km/mol]": [[1078, 19], [2385, 118], [3040, 31], [3111, 28], [3127, 24]], "atoms_Å": "P 0.000 0.000 0.000; H 0.249 0.892 -1.079; H 1.332 -0.497 -0.011; C -0.036 -1.769 -2.261; C -0.765 -1.363 -0.993; H 0.975 -2.113 -2.037; H -0.559 -2.576 -2.780; H 0.049 -0.926 -2.950; H -0.868 -2.213 -0.313; H -1.786 -1.038 -1.217"}}, {"species": "PH3", "name": "phosphine", "formula": "H3P", "spin": "singlet", "starts_relaxed": {"by the learned potential": 16, "by DFT, until clearly higher": 3}, "in_PBE0-D3(BJ)": {"bonds_to_the_centre": [{"ligand": "H", "count": 3, "distances_Å": {"P–H": 1.419}, "bond_order": 1.0, "relaxed_force_constant_N_per_m": 334, "ligand's_intrinsic_charge_e": 0.01}], "angles_degrees": {"H–P–H": [93]}, "centre's_charge_e": {"intrinsic": -0.03, "Bader": 1.5}, "dipole_moment_D": 0.63, "highest_filled_level_eV": -7.89, "orbital_gap_eV": 7.65, "zero_point_energy_kJ_per_mol": 62.8, "entropy_at_298_K_J_per_mol_K": 210, "strongest_harmonic_infrared_bands_[cm⁻¹,km/mol]": [[1002, 17], [1131, 22], [2407, 29], [2418, 100]], "atoms_Å": "P 0.000 0.000 0.000; H 1.240 -0.593 -0.353; H 0.581 1.280 0.195; H 0.134 -0.353 1.368"}}, {"species": "C2H4", "name": "ethylene", "formula": "C2H4", "smiles": "C=C", "spin": "singlet"}], "run_times": ["search over shapes, conformers and spins, with the learned potential OrbMol-v2, 3 runs (4 to 10 atoms): 12 to 20 s each on 4 vCPUs (AMD EPYC).", "PBE0-D3(BJ) relaxations and vibrations, in the DFT code, 3 runs (4 to 10 atoms): 8 to 43 s each on 4 vCPUs (AMD EPYC).", "single points in four functionals, with PBE0's charges and bond orders, in the DFT code, 4 runs (4 to 10 atoms): 10 to 42 s each on 4 vCPUs (AMD EPYC).", "CCSD(T) in a triple-zeta basis, and MP2 in a quadruple-zeta one, in the DFT code, 2 runs (10 atoms): 19 to 24 s each on 8 vCPUs (AMD EPYC).", "CCSD(T) in a triple-zeta basis, and MP2 in a quadruple-zeta one, in the DFT code, 2 runs (4 to 6 atoms): 3 to 5 s each on 4 vCPUs (AMD EPYC).", "search for the saddle point, with the learned potential OrbMol-v2 (10 atoms): 130 s on 4 vCPUs (AMD EPYC).", "PBE0-D3(BJ) saddle search and vibrations, in the DFT code (10 atoms): 70 s on 4 vCPUs (AMD EPYC)."]}